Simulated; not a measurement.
{"formula": "Sc2HfCo3", "space_group": "P-3m1", "property": "magnetocrystalline anisotropy and orbital moments", "method": {"name": "r²SCAN with spin–orbit coupling, in the projected form, by second variation, summed by tetrahedra", "program": "dft", "known_error": "On 20 ferromagnetic metals in our tests, given their measured structures and orders, it had the measured easy direction for 16 and the anisotropy constant within a factor of two for 10, but another order can reverse its sign. r²SCAN has no unique form for spins that can tilt. On 60 random magnets with small cells, in the DFT code but with smearing, older PAW data and coarser k-meshes, the spin–orbit part in its multicollinear form, which we trust less, differed from the projected form's by a median of 21%, and had the other sign for 6. In the projected form, second variation came within 10% of self-consistent runs for 56 of the 58 of those that had both."}, "notes": ["With so heavy an element, second variation can be a third off a self-consistent result.", "The anisotropy is for 0 K, and includes the dipolar energy. We haven't tested the orbital moments against measurements.", "An element's sites are numbered as they come in the structure.", "The remaining notes are on the crystal's structure and ground state.", "r²SCAN puts the magnetic metals Cr, Fe and Co too low in energy beside many of their compounds, so one that has been made can seem unstable, most of all where that element is among its competing phases.", "r²SCAN can give a metal moments that are too large, or that the real one lacks, and can choose the wrong order."], "values": {"anisotropy_constant_MJ_per_m3": 0.95, "anisotropy_energy_meV_per_magnetic_atom": 0.18, "easy_axis": "c", "direction_is_clear_of_the_k_point_error": true, "spin_magnetisation_T": 0.16, "orbital_moments_μB": {"spins along c": {"Sc1": -0.016, "Sc2": -0.024, "Sc3": -0.017, "Hf": -0.001, "Co1": 0.05, "Co2": 0.049, "Co3": 0.037}, "spins along a": {"Sc1": -0.003, "Sc2": -0.024, "Sc3": -0.017, "Hf": -0.011, "Co1": 0.044, "Co2": 0.047, "Co3": 0.044}}}, "structure": {"cell": {"a": 4.446, "c": 10.9}, "sites": [["Sc", "1a", 0, 0, 0], ["Sc", "1b", 0, 0, 0.5], ["Sc", "2d", "1/3", "2/3", 0.1639], ["Hf", "2d", "1/3", "2/3", 0.6676], ["Co", "2c", 0, 0, 0.2536], ["Co", "2d", "1/3", "2/3", 0.4166], ["Co", "2d", "1/3", "2/3", 0.9131]], "relaxed_in": "r²SCAN", "starting_structure": "a calculated one from the Alexandria database"}, "ground_state": {"method": "r²SCAN", "program": "dft", "energy_above_hull_meV_per_atom": 1, "magnetic_order": "ferromagnetic"}, "notes_on_the_results": {"notes": ["Spin–orbit coupling is added to the collinear state by second variation. In r²SCAN the spin moments within atomic spheres are Sc1 −0.36, Sc2 −0.29, Sc3 −0.33, Hf −0.30, Co1 1.20, Co2 1.19, Co3 1.20 μB. The magnetic atoms are taken to be those of Co1, Co2 and Co3.", "The easy axis is c. Spins at right angles to it, along a, cost 0.184 meV per magnetic atom more, so K = 0.95 MJ/m³, to within about 0.02 from the k-points and how they are summed.", "In meV per magnetic atom, the energy along a less that along c is made of +0.176 from spin–orbit coupling in second variation with smearing, +0.008 from removing the smearing and +0.000 from the dipolar fields between the atoms (without a sample's shape). Half the change in each element's spin–orbit energy is Sc −0.008, Hf +0.176, Co −0.007. That splits what two elements cause together equally between them, and would add up to the first part if second order were exact.", "Orbital moments are means over a site's atoms, projected on orthogonalised (Löwdin) atomic orbitals, in second variation, and positive where parallel to the atom's spin.", "The anisotropy field 2|K|/M would be 15.1 T and the hardness 6.93, but no field, magnetic hardness or energy product is given as a value where μ₀M is under 0.2 T.", "The dipolar part is summed over the spin density of the run without spin–orbit coupling. It leaves out each atom's field on itself, taking an atom to be all the points that lie nearest to it.", "In its projected form, r²SCAN sees the spin density only along the direction that is being tested, so a tilt of the spins away from that direction has no exchange field.", "The finest k-mesh has 1,944 points. The directions' energies are summed on it by tetrahedra, which have no smearing but converge more slowly with the k-mesh. The density, the spin and orbital moments and the elements' shares have a Gaussian smearing of 0.1 eV. The PAW data and the cutoff, of 561 eV, are the defaults of the DFT code."]}, "run_times": {"this_property": ["r²SCAN single point (12 atoms, 243 k-points, spin-polarised): 34 s on 4 vCPUs (Intel Xeon).", "NumPy and SciPy, dipolar sum over the spin density: 11 s on 4 vCPUs (Intel Xeon).", "r²SCAN single point with force-theorem magnetic anisotropy, continued from the converged state (12 atoms, 243 k-points, 1,944-point k-mesh for the non-self-consistent bands, spin-polarised): 5.5 min on 4 vCPUs (Intel Xeon).", "Together these used 25 vCPU-minutes."]}}